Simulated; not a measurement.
{"formula": "GaAlAs2", "space_group": "I-42d", "property": "Seebeck coefficient against doping and temperature", "of": {"carriers": "electrons"}, "method": {"name": "Boltzmann equation at a constant relaxation time, on HSE06's bands with spin–orbit coupling, as our own script fitted them to its levels and r²SCAN's", "program": "The DFT code and BoltzTraP2 26.3.1"}, "notes": ["BoltzTraP2 interpolated the bands from 297 k-points that symmetry leaves distinct, and misses further points near the edges by about 2 meV.", "Each mass is that of one parabolic band with as many electrons and the same conductivity or Seebeck coefficient.", "The values without an axis are for grains of all orientations side by side.", "While one sign of carrier conducts, the coefficient depends on how the relaxation time changes with energy, and not on its length. The second set of values has scattering in proportion to the density of states, which in doped crystals missed measurements by more, nearly always falling short, and sometimes had the wrong sign.", "Doping only moves the Fermi level in the static crystal's bands, which is crude at 10²¹ per cm³. Phonon drag and polarons are left out, and whether the crystal can be so doped or so heated isn't calculated.", "The remaining notes are on the crystal's structure and ground state.", "The gap in r²SCAN is typically 20 to 30% too narrow, by our tests."], "caution": "Some of these results are doubtful; see the notes after them.", "structure": {"cell": {"a": 5.672, "c": 11.349}, "sites": [["Ga", "4a", 0, 0, 0], ["Al", "4b", 0, 0, 0.5], ["As", "8d", 0.2501, 0.25, 0.125]], "relaxed_in": "r²SCAN", "starting_structure": "a calculated one from the Alexandria database"}, "values": {"net_doping_per_cm3": [1e+18, 1e+19, 1e+20, 1e+21], "seebeck_coefficient_microvolt_per_K": {"300 K": [-491, -296, -125, -47], "600 K": [-598, -401, -217, -91], "900 K": [-670, -472, -282, -128]}, "seebeck_coefficient_with_scattering_by_density_of_states_microvolt_per_K": {"300 K": [-434, -243, -82, -19], "600 K": [-528, -332, -148, -41], "900 K": [-587, -390, -200, -64]}, "seebeck_coefficient_by_axis_microvolt_per_K": {"a": {"300 K": [-490, -294, -124, -50], "600 K": [-599, -403, -219, -95], "900 K": [-674, -476, -286, -132]}, "c": {"300 K": [-495, -299, -125, -42], "600 K": [-596, -398, -213, -84], "900 K": [-662, -465, -274, -120]}}, "conductivity_over_relaxation_time_1e18_per_ohm_m_s": {"300 K": [0.081, 0.81, 7.8, 76], "600 K": [0.078, 0.78, 7.7, 75], "900 K": [0.076, 0.76, 7.5, 73]}, "conductivity_over_relaxation_time_by_axis_1e18_per_ohm_m_s": {"a": {"300 K": [0.081, 0.81, 7.7, 78], "600 K": [0.078, 0.78, 7.7, 77], "900 K": [0.077, 0.77, 7.7, 76]}, "c": {"300 K": [0.081, 0.81, 7.9, 71], "600 K": [0.078, 0.78, 7.7, 69], "900 K": [0.074, 0.74, 7.3, 66]}}, "undoped_seebeck_coefficient_microvolt_per_K": {"900 K": -257}, "undoped_seebeck_coefficient_with_scattering_by_density_of_states_microvolt_per_K": {"900 K": -97}, "undoped_seebeck_coefficient_by_axis_microvolt_per_K": {"a": {"900 K": -263}, "c": {"900 K": -245}}, "undoped_conductivity_over_relaxation_time_1e18_per_ohm_m_s": {"900 K": 4.2e-05}, "undoped_conductivity_over_relaxation_time_by_axis_1e18_per_ohm_m_s": {"a": {"900 K": 4.2e-05}, "c": {"900 K": 4.2e-05}}, "undoped_carriers_of_each_sign_per_cm3": {"900 K": 340000000000000.0}, "fermi_level_above_the_conduction_band_bottom_eV": {"300 K": [-0.08, -0.02, 0.07, 0.3], "600 K": [-0.22, -0.1, 0.04, 0.28], "900 K": [-0.39, -0.21, -0.01, 0.26]}, "conductivity_mass_in_electron_masses": {"300 K": [0.35, 0.35, 0.36, 0.37], "600 K": [0.36, 0.36, 0.37, 0.38], "900 K": [0.37, 0.37, 0.37, 0.39]}, "seebeck_mass_in_electron_masses": {"300 K": [0.98, 0.98, 1.0, 1.6], "600 K": [1.1, 1.1, 1.2, 1.6], "900 K": [1.3, 1.3, 1.4, 1.6]}, "highest_power_factor_over_relaxation_time_1e10_W_per_m_K2_s": {"300 K": 18, "600 K": 62, "900 K": 120}, "doping_at_that_power_factor_per_cm3": {"300 K": 7e+20, "600 K": 1e+21, "900 K": 1e+21}, "seebeck_coefficient_at_that_power_factor_microvolt_per_K": {"300 K": -57, "600 K": -91, "900 K": -128}, "with_a_coefficient_of_at_least_100_microvolt_per_K": {"highest_power_factor_over_relaxation_time_1e10_W_per_m_K2_s": {"300 K": 12, "600 K": 61}, "doping_at_that_power_factor_per_cm3": {"300 K": 2e+20, "600 K": 8e+20}, "seebeck_coefficient_at_that_power_factor_microvolt_per_K": {"300 K": -101, "600 K": -101}}, "gap_of_these_bands_eV": 1.99}, "ground_state": {"method": "r²SCAN", "program": "dft", "energy_above_hull_meV_per_atom": 4, "magnetic_order": "none"}, "notes_on_the_results": {"notes": ["The bands are r²SCAN's, corrected by a fit to HSE06's own levels at 53 k-points. Near the edges the fit misses a point that is left out of it by about 4 meV, on average.", "The bands have a gap of 1.99 eV, against a gap of 1.70 eV in r²SCAN with spin–orbit coupling.", "Within 0.3 eV of their bottom, the conduction bands have minima at Γ (one valley), at the zone-boundary point k = (0, 0, 1) (one valley, shared by 2 bands, 0.01 eV higher), at Γ (one valley, 0.08 eV higher) and at the zone-boundary point k = (0.5, 0.5, 0) (2 valleys, shared by 2 bands, 0.17 eV higher). Here k is in the reciprocal axes of the conventional cell. Valleys with a barrier of under 15 meV between them count as one.", "The undoped values hang on the gap, and the coefficient above all on the assumption that electrons and holes have the same relaxation time. At 900 K they hold only for a perfect crystal, since a real one's defects can outnumber so few carriers. At 900 K the coefficient can be tens of μV/K off, since the sums count no state over 18 kT from the Fermi level. At 300 and 600 K the gap is too wide for the sums to give them.", "The highest power factor is sought among the dopings of 10¹⁷ to 10²¹ per cm³ that give the coefficient the carriers' own sign, and leave the Fermi level within 0.5 eV of the gap. At 600 and 900 K it is still rising at one of those limits. At 300 and 600 K its coefficient is under 100 μV/K in size, so the carriers' own conduction of heat would leave a poor thermoelectric."], "on_the_method": {"known_error": "In our only tests with gaps over 1 eV in r²SCAN, on three oxides and TiCoSb, whose gaps reach 2.2 eV, it fell short of all 14 measured coefficients, typically by a third."}}, "run_times": {"this_property": ["r²SCAN+SOC single point with band energies, 5 runs (8 atoms, 75 k-points): from 7 s (bands at 27 k-points) to 30 s (bands at 123 k-points) on 16 vCPUs (AMD EPYC), summing to 98 s.", "r²SCAN+SOC single point with band energies (8 atoms, 75 k-points, bands at 5 k-points): 18 s on 4 vCPUs (AMD EPYC).", "Gaussian-process model of a hybrid's correction to the bands, 3 runs: 1 to 2 s each on 4 vCPUs (AMD EPYC), summing to 5 s.", "HSE06+SOC single point with band energies, 2 runs (8 atoms, 16 k-points, light settings): 2.5 min (bands at 20 k-points) and 3.1 min (bands at 28 k-points) on 16 vCPUs (AMD EPYC).", "BoltzTraP2, band interpolation and Boltzmann transport (8 atoms, 18 bands, 297 irreducible k-points): 14 s on 4 vCPUs (AMD EPYC).", "BoltzTraP2, band interpolation and search for valleys (8 atoms, 18 bands, 297 irreducible k-points): 13 s on 4 vCPUs (AMD EPYC).", "Together these used 2.0 vCPU-hours."]}}